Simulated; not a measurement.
{"formula": "ScCoRu2C", "space_group": "P4/mmm", "property": "electric field gradients and quadrupole couplings", "method": {"name": "r²SCAN", "program": "dft", "known_error": "In our tests on 74 crystals, none a known magnet or with a U, 83 quadrupole couplings lay typically 10% from the measured ones, but small ones can be far off, and in four salts with nearly degenerate d orbitals Fe's Mössbauer splittings were mostly 1.6 to 3 times too large."}, "notes": ["The gradients are for atoms at rest. Vzz is the tensor's principal value of largest size. A coupling is the size of eQVzz/h, for the isotope's tabulated quadrupole moment Q (Stone, IAEA, INDC(NDS)-0833, 2021).", "The gradients are those of the magnetic state, whose order, uneven filling of the orbitals or slight distortion can give a site a gradient or an asymmetry that the structure's symmetry forbids. Where it makes a site's atoms differ, the largest is given. An NQR line leaves out the hyperfine field of that order, which would split it.", "The remaining notes are on the crystal's structure and ground state.", "r²SCAN puts the magnetic metals Cr, Fe and Co too low in energy beside many of their compounds, so one that has been made can seem unstable, most of all where that element is among its competing phases."], "caution": "Some of these results are doubtful; see the notes after them.", "structure": {"cell": {"a": 4.082, "c": 3.792}, "sites": [["Sc", "1a", 0, 0, 0], ["Co", "1c", 0.5, 0.5, 0], ["Ru", "2e", 0, 0.5, 0.5], ["C", "1d", 0.5, 0.5, 0.5]], "relaxed_in": "r²SCAN", "starting_structure": "a calculated one from the Open Quantum Materials Database"}, "values": {"sites": {"Sc": {"Vzz_1e21_V_per_m2": -1.31, "asymmetry": 0.0, "Vzz_axis": "along c", "isotope": "45Sc", "quadrupole_coupling_size_MHz": 6.95, "highest_NQR_line_MHz": 1.49}, "Co": {"Vzz_1e21_V_per_m2": -1.79, "asymmetry": 0.0, "isotope": "59Co", "quadrupole_coupling_size_MHz": 18.2, "highest_NQR_line_MHz": 3.89}, "Ru": {"Vzz_1e21_V_per_m2": 6.98, "asymmetry": 0.9, "isotope": "101Ru", "quadrupole_coupling_size_MHz": 77.6, "highest_NQR_line_MHz": 20.9}, "C": {"Vzz_1e21_V_per_m2": 0.27, "asymmetry": 0.0}}}, "ground_state": {"method": "r²SCAN", "program": "dft", "energy_above_hull_meV_per_atom": 12, "magnetic_order": "antiferromagnetic"}, "notes_on_the_results": {"notes": ["At Co, Ru and C, a coarser mesh of k-points may change the gradient by up to a quarter, or by 0.04 × 10²¹ V/m² where it is small.", "Where the asymmetry is near 1, Vzz's sign and axis say little.", "The remaining notes are on the crystal's structure and ground state.", "Only some starts reach its moments, and DFT often gives such a metal moments that the real one lacks, so this one's may not be real."]}, "run_times": {"this_property": ["r²SCAN single point with electric field gradients, 2 runs (10 atoms, spin-polarised): 51 s (1,408 k-points) and 89 s (2,940 k-points) on 16 vCPUs (AMD EPYC)."]}}